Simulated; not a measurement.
{"formula": "C14H10CdN6O6", "space_group": "C2/c", "property": "effective masses", "method": {"name": "r²SCAN+rVV10 without spin–orbit coupling or phonons, as the bare bands' conductivity masses, averaged over each edge's carriers at 300 K", "program": "The DFT code and BoltzTraP2 26.3.1"}, "notes": ["A carrier's mass is the harmonic mean over directions.", "The distance to the next band is the least at one k-point, among the states within 0.1 eV of the edge.", "A density-of-states mass gives the effective density of states at 300 K, and can lie under the conductivity mass where a band isn't parabolic.", "Values are capped at 50 mₑ. A heavier mass is only rough, and the interpolation's noise can make it far too light.", "Coordinates of k are in the reciprocal axes of the conventional cell.", "The remaining notes are on the crystal's structure and ground state.", "The gap in r²SCAN+rVV10 is typically 20 to 30% too narrow, by our tests."], "caution": "Some of these results are doubtful; see the notes after them.", "values": {"electron_mass_mₑ": 16, "electron_masses_by_direction_mₑ": {"along b": 10, "at 2° from a": 11, "at 2° from the normal to the ab plane": "over 50"}, "electron_density_of_states_mass_mₑ": 10, "effective_density_of_conduction_states_at_300_K_per_cm3": 8.3e+20, "conduction_bottom_at": "Γ", "distance_to_the_next_conduction_band_eV": 0.0, "hole_mass_mₑ": 36, "hole_masses_by_direction_mₑ": {"at 2° from [10−1]": 19, "along [101]": "over 50", "along b": "over 50"}, "hole_density_of_states_mass_mₑ": 18, "effective_density_of_valence_states_at_300_K_per_cm3": 1.9e+21, "valence_top_at": "zone-boundary point k = (0.5, 0.5, −0.5)", "distance_to_the_next_valence_band_eV": 0.0}, "structure": {"cell": {"a": 11.602, "b": 11.758, "c": 11.922, "beta": 102.63}, "sites": [["Cd", "4e", 0, 0.1839, 0.25], ["C", "8f", 0.0173, 0.3294, 0.4833], ["C", "8f", 0.0187, 0.3781, 0.9232], ["C", "8f", 0.1392, 0.29, 0.4914], ["C", "8f", 0.1346, 0.4141, 0.9362], ["C", "8f", 0.1699, 0.3502, 0.1306], ["C", "8f", 0.2122, 0.4004, 0.0421], ["C", "8f", 0.23, 0.3126, 0.5866], ["O", "8f", 0.0181, 0.0066, 0.3734], ["O", "8f", 0.1386, 0.0919, 0.6182], ["O", "8f", 0.1557, 0.0757, 0.1964], ["N", "8f", 0.0583, 0.3153, 0.1184], ["N", "8f", 0.0918, 0.0054, 0.6458], ["N", "8f", 0.1621, 0.2278, 0.405], ["H", "8f", 0.043, 0.3871, 0.6587], ["H", "8f", 0.166, 0.4522, 0.8657], ["H", "8f", 0.217, 0.3646, 0.6576], ["H", "8f", 0.1964, 0.0726, 0.9439], ["H", "8f", 0.2273, 0.3382, 0.2148]], "relaxed_in": "r²SCAN+rVV10", "starting_structure": "a measured one from the Crystallography Open Database"}, "ground_state": {"method": "r²SCAN+rVV10", "program": "dft", "energy_above_hull_meV_per_atom": 427, "magnetic_order": "none"}, "notes_on_the_results": {"notes": ["Electrons, whose edge lies at Γ: 10.5 mₑ along b, 11.0 at 2° from a and 190 at 2° from the normal to the ab plane, with a harmonic mean of 15.7. Their density-of-states mass, with all bands and valleys, is 10.3 mₑ. At the edge's own wavevector, the next band lies 0.04 eV higher. Among the states within 0.1 eV of the edge, that vertical distance falls to zero.", "Holes, whose edge lies at the zone-boundary point k = (0.5, 0.5, −0.5): 18.6 mₑ at 2° from [10−1], 66 along [101] and 68 along b, with a harmonic mean of 35.9. Their density-of-states mass, with all bands and valleys, is 17.7 mₑ. At the edge's own wavevector, the next band lies 0.04 eV lower. Among the states within 0.1 eV of the edge, that vertical distance falls to zero."], "on_the_method": {"known_error": "We have no test on bands as narrow as its electrons' and holes', whose masses depend strongly on the functional, and whose real carriers often hop as small polarons."}}, "run_times": {"this_property": ["r²SCAN+rVV10 single point with band energies, 4 runs (74 atoms, 16 k-points): from 12 s (bands at 24 k-points) to 2.5 min (bands at 320 k-points) on 16 vCPUs (AMD EPYC), summing to 5.8 min.", "BoltzTraP2, band interpolation and Boltzmann transport (74 atoms, 8 bands, 165 irreducible k-points): 3 s on 4 vCPUs (AMD EPYC).", "Together these used 92 vCPU-minutes."]}}